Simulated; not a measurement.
{"formula": "CaB2O4", "space_group": "Pccn", "property": "effective masses", "method": {"name": "r²SCAN without spin–orbit coupling or phonons, as the bare bands' conductivity masses, averaged over each edge's carriers at 300 K", "program": "The DFT code and BoltzTraP2 26.3.1"}, "notes": ["A carrier's mass is the harmonic mean over directions.", "The distance to the next band is the least at one k-point, among the states within 0.1 eV of the edge.", "Coordinates of k are in the reciprocal axes of the conventional cell.", "The remaining notes are on the crystal's structure and ground state.", "The gap in r²SCAN is typically 20 to 30% too narrow, by our tests."], "caution": "Some of these results are doubtful; see the notes after them.", "values": {"electron_mass_mₑ": 0.63, "electron_masses_by_direction_mₑ": {"along b": 0.54, "along a": 0.7, "along c": 0.7}, "electron_density_of_states_mass_mₑ": 0.63, "effective_density_of_conduction_states_at_300_K_per_cm3": 1.3e+19, "conduction_bottom_at": "Γ", "distance_to_the_next_conduction_band_eV": 0.48, "hole_mass_mₑ": 12, "hole_masses_by_direction_mₑ": {"along c": 6.0, "along a": 19, "along b": 32}, "hole_density_of_states_mass_mₑ": 16, "effective_density_of_valence_states_at_300_K_per_cm3": 1.6e+21, "valence_top_at": "near k = (0, 0, 0.38)", "distance_to_the_next_valence_band_eV": 0.0}, "structure": {"cell": {"a": 8.362, "b": 13.824, "c": 5.008}, "sites": [["Ca", "8e", 0.1159, 0.1435, 0.1217], ["B", "8e", 0.0363, 0.6375, 0.8739], ["B", "8e", 0.2455, 0.5502, 0.1282], ["O", "8e", 0.1005, 0.6093, 0.1127], ["O", "8e", 0.1054, 0.1861, 0.6298], ["O", "8e", 0.1111, 0.6134, 0.6404], ["O", "8e", 0.2416, 0.0091, 0.878]], "relaxed_in": "r²SCAN", "starting_structure": "a measured one from the Crystallography Open Database"}, "ground_state": {"method": "r²SCAN", "program": "dft", "energy_above_hull_meV_per_atom": 0, "magnetic_order": "none"}, "notes_on_the_results": {"notes": ["A check of the slopes at some points suggests that the interpolation makes the holes about 12% too heavy."], "on_the_method": {"known_error": "We have no test on bands as narrow as its holes', whose masses depend strongly on the functional, and whose real carriers often hop as small polarons, while in our tests the electrons' masses of 12 semiconductors were 8% off HSE06's."}}, "run_times": {"this_property": ["r²SCAN single point with band energies, 7 runs (56 atoms, 24 k-points): from 14 s (bands at 1 k-point) to 3.6 min (bands at 320 k-points) on 16 vCPUs, summing to 12 min.", "BoltzTraP2, band interpolation and Boltzmann transport (56 atoms, 14 bands, 490 irreducible k-points): 16 s on 4 vCPUs (Intel Xeon).", "Together these used 3.3 vCPU-hours."]}}